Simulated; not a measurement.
{"subject": "Diffusion of B along the coincidence interface of Rh(111) with Al-terminated α-Al2O3(0001)", "series": ["Solutes and the host's own atoms diffusing along the coincidence interface of Rh(111) with Al-terminated α-Al2O3(0001), in which the moving element changes", "Diffusion of B along interfaces of Rh (fcc), in which the liner or cap changes"], "method": "Plane-wave PAW r²SCAN, at a cutoff of 540 eV, with no spin–orbit coupling, zero-point energy, tunnelling or entropy. The periodic cell has 164 sites and one defect, 9.3 Å from its images. Its size is fixed, as are the atoms at its second interface, 15.2 Å away through the Rh and 9.7 Å on the other side. The perfect crystal's cell has 108 sites, and meshes that are about as dense. A learned potential proposed the defect's forms and the hops between them, some of several atoms at once, from 4.5 Å into the Rh, where heights are negative, to 1.0 Å beyond the interface. The guest wasn't tried on the sites of the Al2O3 or inside that, where it may lie lower. An optimiser of ours then relaxed on r²SCAN's forces the forms that might be lowest, and the forms and saddles of the lowest routes, aiming at 0.03 eV/Å, on 6 k-points and with a Gaussian smearing of 0.25 eV. Those runs had no spin. Hops in which atoms pass from site to site in a ring round the cell were left out. Each relaxed hop was traced from end to end, in steps that move no atom by more than about 1 Å, so a short one may have no points but its ends and its top. No frequencies were calculated. Each energy is a single point on 33 k-points, with a search for lower electronic states, extrapolated from a smearing of 0.15 eV. There the program solves a few k-points and interpolates to the rest, and the search's trials take a coarser mesh. The other methods are such single points on r²SCAN's deciding structures, on 33 k-points, scaled to their own volume of Rh: PBEsol (510 eV, lengths × 0.9943) and RPBE (510 eV, lengths × 1.0142). Lengths, charges and moments are r²SCAN's. A route is a chain of hops that carries B on without end, at least partly along the named direction, and its migration barrier is its highest point over that defect's lowest form. Each activation energy counts from the lowest state in its own cell, so where the interface binds the mover it can have a higher one than the crystal and still carry more. An activation energy adds the cost of forming that defect from the lowest state of B in the same cell, with the host's atoms taken from or given to the perfect crystal. B was made to travel only as an interstitial.", "known_errors": "In random cases without a gap, a second search, twice as hard and on another potential, changed the easiest direction's value by 0.03 eV on average (2% of the mean value), and by over 0.1 eV in 4 of 32, and the other direction's by 0.02 eV on average (1% of the mean value), and by over 0.1 eV in 3 of 32. In tests, mostly of metals' grain boundaries, a new search in a cell of about twice the area changed the easiest direction's value by 0.15 eV on average (8% of the mean value), and by over 0.1 eV in 7 of 12, and the other direction's by 0.13 eV on average (6% of the mean value), and by over 0.1 eV in 3 of 11. One ordered boundary or interface at 0 K isn't a real one, which is more disordered and has many routes.", "lab_check": "This sort missed its lab check, of activation energies along wires' interfaces. Differences between liners or caps were off by 0.39 eV, or 128% of their measured size. Real liners and caps are often amorphous, and ours are crystals.", "clean_interface": {"method": "r²SCAN", "surface_cells_of_wire_and_partner": [3, 1], "angle_between_their_shortest_lattice_vectors_deg": 30.0, "wire_strain_percent": 0, "partner_principal_strains_percent": [-2.2, -2.2], "wire_thickness_A": 15.2, "partner_thickness_A": 9.7, "wire_atoms_in_a_full_layer": 12, "wire_atoms_added_at_the_interface": 0, "wires_outer_layers": [{"atoms": 12, "spacing_from_the_partners_first_layer_A": 1.94}], "pairs_across_the_interface": {"Rh-Al": {"shortest_A": 2.54, "within_3.16_A": {"pairs_per_nm2": 16.0, "mean_A": 2.54}}, "Rh-O": {"shortest_A": 2.33, "within_2.5_A": {"pairs_per_nm2": 16.0, "mean_A": 2.33}}}, "work_of_separation_J_m2": 1.43, "work_of_parting_one_layer_within_the_wire_J_m2": 4.7, "found_by": "learned potentials' searches over translations and the number of the wire's atoms, with the lowest forms relaxed in r²SCAN. The orientation and termination were chosen, and the interface was kept sharp.", "works_between_the_materials": "They're of this form in a slab with the oxide's far face bare, since a second interface raises them."}, "in_the_perfect_crystal": [{"defect": "B on a site", "searched": {"PET-MAD": {"starts": 5, "forms": 1}, "r²SCAN": {"forms": 1}}, "forms": [{"form": "A", "B": {"neighbours_A": {"Rh": [2.03, 2.03, 2.03, 2.03]}, "next_atom_beyond_those_A": 2.49, "Voronoi_volume_A3": 12.1, "from_the_nearest_Rh_site_A": 1.3, "Bader_charge_e": 0.33}, "over_the_lowest_form_eV": {"r²SCAN": 0.0}}], "lowest_form_over_the_lowest_state_of_B_here_eV": {"r²SCAN": 1.23, "PBEsol": 1.35, "RPBE": 1.25}}, {"defect": "B as an interstitial", "searched": {"PET-MAD": {"starts": 23, "forms": 2, "paths": 8}, "r²SCAN": {"forms": 2, "paths": 1, "further_tops_looked_at": 4}}, "forms": [{"form": "A", "B": {"neighbours_A": {"Rh": [2.03, 2.03, 2.03, 2.03, 2.03, 2.03]}, "next_atom_beyond_those_A": 3.32, "Voronoi_volume_A3": 8.3, "Bader_charge_e": 0.31}, "over_the_lowest_form_eV": {"r²SCAN": 0.0}}], "lowest_form_over_the_lowest_state_of_B_here_eV": {"r²SCAN": 0.0, "PBEsol": 0.0, "RPBE": 0.0}, "main_hops": [{"hop": 1, "between_forms": ["A", "A"], "atoms_that_move_A": [["B", 2.69]], "B_at_the_top": {"neighbours_A": {"Rh": [1.88, 1.88, 1.88, 1.98]}, "next_atom_beyond_those_A": 2.97, "Voronoi_volume_A3": 10.0, "Bader_charge_e": 0.86}, "top_over_its_two_ends_eV": {"r²SCAN": [2.17, 2.17]}, "top_over_the_lowest_form_eV": {"r²SCAN": 2.17}}], "lowest_route_in_any_direction": {"hops_in_a_repeat": 1, "repeat_A": 2.69, "highest_hop": 1, "migration_barrier_eV": {"r²SCAN": 2.17, "PBEsol": 2.31, "RPBE": 2.04}}}], "at_the_interface": [{"defect": "B on a site", "searched": {"PET-MAD": {"starts": 20, "forms": 5}, "r²SCAN": {"forms": 1}}, "forms": [{"form": "A", "B": {"height_A": -1.73, "neighbours_A": {"Rh": [2.02, 2.02, 2.03, 2.04, 2.42]}, "next_atom_beyond_those_A": 2.93, "Voronoi_volume_A3": 11.8, "from_the_nearest_Rh_site_A": 1.26, "Bader_charge_e": 0.32, "moment_muB": -0.0}, "over_the_lowest_form_eV": {"r²SCAN": 0.0}}]}, {"defect": "B as an interstitial", "searched": {"PET-MAD": {"starts": 63, "paths": 249}, "r²SCAN": {"paths": 4, "further_tops_looked_at": 18}}, "lowest_form_over_the_lowest_state_of_B_here_eV": {"r²SCAN": 0.0, "PBEsol": 0.0, "RPBE": 0.0}, "main_hops": [{"hop": 1, "between_forms": ["B", "A"], "atoms_that_move_A": [["Al", 1.16]], "Al_at_the_top": {"height_A": 1.41, "neighbours_A": {"O": [1.7, 1.71, 1.75]}, "next_atom_beyond_those_A": 2.24, "Voronoi_volume_A3": 8.9, "moment_muB": -0.0}, "top_over_its_two_ends_eV": {"r²SCAN": [0.41, 0.55]}, "top_over_the_lowest_form_eV": {"r²SCAN": 0.55}}, {"hop": 2, "between_forms": ["C", "A"], "atoms_that_move_A": [["Al", 1.21]], "Al_at_the_top": {"height_A": 1.4, "neighbours_A": {"O": [1.7, 1.71, 1.75]}, "next_atom_beyond_those_A": 2.24, "Voronoi_volume_A3": 8.9, "Bader_charge_e": 2.55, "moment_muB": -0.0}, "top_over_its_two_ends_eV": {"r²SCAN": [0.25, 0.55]}, "top_over_the_lowest_form_eV": {"r²SCAN": 0.55}}, {"hop": 3, "between_forms": ["D", "B"], "atoms_that_move_A": [["B", 2.19]], "B_at_the_top": {"height_A": 0.12, "neighbours_A": {"O": [1.4]}, "next_atom_beyond_those_A": 1.89, "Voronoi_volume_A3": 8.8, "Bader_charge_e": 1.16, "moment_muB": 0.0}, "top": "Its higher end, as no barrier was found between the two.", "top_over_its_two_ends_eV": {"r²SCAN": [0.0, 0.93]}, "top_over_the_lowest_form_eV": {"r²SCAN": 1.08}}, {"hop": 4, "between_forms": ["D", "C"], "atoms_that_move_A": [["B", 2.26]], "B_at_the_top": {"height_A": 0.25, "neighbours_A": {"O": [1.42]}, "next_atom_beyond_those_A": 1.94, "Voronoi_volume_A3": 8.3, "Bader_charge_e": 1.16, "moment_muB": 0.0}}], "lowest_route_along_[-101]": {"hops_in_a_repeat": 4, "repeat_A": {"[-101]": 4.03, "[1-21]": 2.33}, "highest_hop": 4}, "lowest_route_along_[1-21]": {"hops_in_a_repeat": 4, "repeat_A": {"[-101]": 4.03, "[1-21]": 2.33}, "highest_hop": 4}}], "no_result": "These searches give no activation energy along the interface, since its energies there include the clean cell's own gain.", "run_times": ["search for forms and paths on the learned potential PET-MAD, 16 runs (108 to 165 atoms): 2 to 1,889 s each on 8 vCPUs (AMD EPYC, Intel Xeon).", "search for forms and paths on the learned potential PET-MAD (165 atoms): 3,154 s on 16 vCPUs (Intel Xeon).", "r²SCAN relaxations of forms, paths and saddles in the DFT code, 20 runs (164 to 165 atoms): 149 to 1,975 s each on 16 vCPUs (AMD EPYC, Intel Xeon).", "r²SCAN single point, with a search for lower electronic states, in the DFT code, 11 runs (108 to 165 atoms): 42 to 129 s each on one H100.", "PBEsol stresses of the perfect crystal, for its lattice, in the DFT code (1 atoms): 6 s on 16 vCPUs (AMD EPYC).", "PBEsol single point, with a search for lower electronic states, in the DFT code, 7 runs (108 to 165 atoms): 22 to 38 s each on one H100.", "RPBE stresses of the perfect crystal, for its lattice, in the DFT code (1 atoms): 5 s on 16 vCPUs (AMD EPYC).", "RPBE single point, with a search for lower electronic states, in the DFT code, 7 runs (108 to 165 atoms): 24 to 41 s each on one H100.", "r²SCAN single point, with a search for lower electronic states, in the DFT code, 2 runs (108 to 164 atoms): 37 to 96 s each on one H200.", "PBEsol single point, with a search for lower electronic states, in the DFT code (164 atoms): 34 s on one H200.", "RPBE single point, with a search for lower electronic states, in the DFT code (164 atoms): 40 s on one H200.", "r²SCAN relaxations of forms, paths and saddles in the DFT code, 5 runs (108 to 109 atoms): 277 to 1,252 s each on 8 vCPUs (AMD EPYC, Intel Xeon)."]}